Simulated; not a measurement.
{"series": "C on O's site in monoclinic HfO2, at each charge, as a scatterer of heat", "what_changes": "the charge", "about": "These values are gathered from the members' own records, and the series may have further members that aren't given here. A pair of members is compared in the methods that have both. The methods disagree on it if two put it in opposite orders, each by more than any stated margin, and it's otherwise too close to tell if one is within that margin. Signs are counted likewise. A percentage is null where the mean size is within the margin. Agreement between methods doesn't show that they're right.", "quantities": [{"quantity": "the thermal resistivity that 1e20 defects per cm³ add at 300 K, in m K/kW", "methods_and_checks": ["Each value is from VASP's force constants in that method, our T-matrix for one defect, and phono3py's Boltzmann equation, with our own sum over the three lowest branches. HSE06 and PBEsol take part of their force constants from r²SCAN, so the three aren't independent. Scattering by free carriers is left out, and for dopants that give them the measured added resistivity is typically four times r²SCAN's. For other impurities r²SCAN's is typically off by a factor of 1.6, either way. Both missed our pass mark of 1.5. Defects nearly always lower the conductivity, so the tally of signs says little here."], "members": [{"member": "a charge of +4", "note": "It's at 4e (0.4295, 0.1655, 0.6568). In r²SCAN the guest has moved 1.2 Å off the site of the O that it replaces, so it isn't a plain substitution, and is more like an interstitial beside a vacancy.", "r²SCAN": 33.7, "HSE06": 34.6, "PBEsol": 35.9}, {"member": "a charge of −2", "note": "It's at 4e (0.4295, 0.1655, 0.6568).", "r²SCAN": 13.2, "HSE06": 14.8, "PBEsol": 15.2}], "agreement": {"all methods": {"on_each_member's_sign": {"agree": 2, "disagree": 0}, "on_each_pair's_order": {"agree": 1, "disagree": 0}}, "HSE06 against r²SCAN": {"on_each_member's_sign": {"agree": 2, "disagree": 0}, "on_each_pair's_order": {"agree": 1, "disagree": 0}, "mean_difference": 1.25, "mean_absolute_difference_as_percent_of_the_mean_size": 5.3, "mean_absolute_difference_in_changes_between_members_as_percent_of_their_mean_size": 3.4}, "PBEsol against r²SCAN": {"on_each_member's_sign": {"agree": 2, "disagree": 0}, "on_each_pair's_order": {"agree": 1, "disagree": 0}, "mean_difference": 2.1, "mean_absolute_difference_as_percent_of_the_mean_size": 9.0, "mean_absolute_difference_in_changes_between_members_as_percent_of_their_mean_size": 1.0}}}, {"quantity": "the fall in the conductivity, as a mean over directions, at 300 K with 1e20 defects per cm³, in per cent", "methods_and_checks": ["Each value is from VASP's force constants in that method, our T-matrix for one defect, and phono3py's Boltzmann equation, with our own sum over the three lowest branches. HSE06 and PBEsol take part of their force constants from r²SCAN, so the three aren't independent. Scattering by free carriers is left out, and for dopants that give them the measured added resistivity is typically four times r²SCAN's. For other impurities r²SCAN's is typically off by a factor of 1.6, either way. Both missed our pass mark of 1.5. Defects nearly always lower the conductivity, so the tally of signs says little here."], "members": [{"member": "a charge of +4", "note": "It's at 4e (0.4295, 0.1655, 0.6568). In r²SCAN the guest has moved 1.2 Å off the site of the O that it replaces, so it isn't a plain substitution, and is more like an interstitial beside a vacancy.", "r²SCAN": 30.6, "HSE06": 31.1, "PBEsol": 32.2}, {"member": "a charge of −2", "note": "It's at 4e (0.4295, 0.1655, 0.6568).", "r²SCAN": 14.8, "HSE06": 16.1, "PBEsol": 16.7}], "agreement": {"margin": 1.0, "all methods": {"on_each_member's_sign": {"agree": 2, "disagree": 0}, "on_each_pair's_order": {"agree": 1, "disagree": 0}}, "HSE06 against r²SCAN": {"on_each_member's_sign": {"agree": 2, "disagree": 0}, "on_each_pair's_order": {"agree": 1, "disagree": 0}, "mean_difference": 0.9, "mean_absolute_difference_as_percent_of_the_mean_size": 4.0, "mean_absolute_difference_in_changes_between_members_as_percent_of_their_mean_size": 5.1}, "PBEsol against r²SCAN": {"on_each_member's_sign": {"agree": 2, "disagree": 0}, "on_each_pair's_order": {"agree": 1, "disagree": 0}, "mean_difference": 1.75, "mean_absolute_difference_as_percent_of_the_mean_size": 7.7, "mean_absolute_difference_in_changes_between_members_as_percent_of_their_mean_size": 1.9}}}, {"quantity": "the guest's mean stiffness against being moved alone, as a change in per cent from that of the atom that it replaces", "methods_and_checks": ["Each value is from VASP's force constants in that method, our T-matrix for one defect, and phono3py's Boltzmann equation, with our own sum over the three lowest branches. HSE06 and PBEsol take part of their force constants from r²SCAN, so the three aren't independent. Scattering by free carriers is left out, and for dopants that give them the measured added resistivity is typically four times r²SCAN's. For other impurities r²SCAN's is typically off by a factor of 1.6, either way. Both missed our pass mark of 1.5."], "members": [{"member": "a charge of +4", "note": "It's at 4e (0.4295, 0.1655, 0.6568). In r²SCAN the guest has moved 1.2 Å off the site of the O that it replaces, so it isn't a plain substitution, and is more like an interstitial beside a vacancy.", "r²SCAN": 100.0, "HSE06": 116.0, "PBEsol": 101.0}, {"member": "a charge of −2", "note": "It's at 4e (0.4295, 0.1655, 0.6568).", "r²SCAN": 43.0, "HSE06": 44.0, "PBEsol": 37.0}], "agreement": {"margin": 2.0, "all methods": {"on_each_member's_sign": {"agree": 2, "disagree": 0}, "on_each_pair's_order": {"agree": 1, "disagree": 0}}, "HSE06 against r²SCAN": {"on_each_member's_sign": {"agree": 2, "disagree": 0}, "on_each_pair's_order": {"agree": 1, "disagree": 0}, "mean_difference": 8.5, "mean_absolute_difference_as_percent_of_the_mean_size": 11.9, "mean_absolute_difference_in_changes_between_members_as_percent_of_their_mean_size": 26.3}, "PBEsol against r²SCAN": {"on_each_member's_sign": {"agree": 2, "disagree": 0}, "on_each_pair's_order": {"agree": 1, "disagree": 0}, "mean_difference": -2.5, "mean_absolute_difference_as_percent_of_the_mean_size": 4.9, "mean_absolute_difference_in_changes_between_members_as_percent_of_their_mean_size": 12.3}}}]}